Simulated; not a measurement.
{"formula": "LaNpTe6", "space_group": "Amm2", "property": "band gap", "method": {"name": "HSE06, without phonons or spin–orbit coupling", "program": "dft", "known_error": "In our tests HSE06 left no gap in two magnets that are measured to have one of about 1 eV or more."}, "notes": ["The calculation keeps the crystal's symmetry, so it could miss a gap that needs orbitals or charges to order, or atoms to pair.", "The remaining notes are on the crystal's structure and ground state.", "A partly filled 5f shell has several states in r²SCAN, and a calculation can end in one that is up to 0.1 eV per atom above the lowest, with another gap and another ranking of the magnetic orders. In our tests, r²SCAN's volumes for metals with moments on uranium, plutonium or americium ran from 6% too small to 15% too large.", "The ground state's moments on neptunium are the spins alone, without the orbital moments that spin–orbit coupling brings. The real moments on neptunium, and their order, may be quite different, and in many such metals they vanish.", "DFT can miss strong correlation in the 5f bands of neptunium, so the real states at the Fermi level may be quite different.", "r²SCAN+rVV10 can give a metal moments that are too large, or that the real one lacks, and can choose the wrong order."], "values": {"band_gap_eV": 0.0}, "structure": {"cell": {"a": 4.385, "b": 4.385, "c": 26.241}, "sites": [["La", "2a", 0, 0, 0], ["Np", "2b", 0.5, 0, 0.3375], ["Te", "2a", 0, 0, 0.2418], ["Te", "2a", 0, 0, 0.5993], ["Te", "2a", 0, 0, 0.872], ["Te", "2b", 0.5, 0, 0.0995], ["Te", "2b", 0.5, 0, 0.4621], ["Te", "2b", 0.5, 0, 0.742]], "relaxed_in": "r²SCAN+rVV10", "starting_structure": "a calculated one from the Alexandria database"}, "ground_state": {"method": "r²SCAN+rVV10", "program": "dft", "energy_above_hull_meV_per_atom": 28, "band_gap_eV": 0.0, "band_gap_with_spin_orbit_eV": 0.0, "magnetic_order": "antiferromagnetic"}, "run_times": {"this_property": ["HSE06 single point with band energies, 2 runs (16 atoms, 30 k-points, bands at 8 k-points, spin-polarised): 14 to 34 min each on 32 vCPUs.", "PBEsol+U single point, 3 runs (16 atoms, 9 k-points, spin-polarised): 48 to 72 s each on 4 vCPUs (Intel Xeon), summing to 3.0 min.", "PBEsol+U single point, 2 runs (16 atoms, 9 k-points, spin-polarised): 64 s to 1.8 min each on 16 vCPUs (Intel Xeon).", "PBEsol+U search for the lowest filling of the orbitals (16 atoms, 9 k-points, spin-polarised, light settings): 8.2 min on 4 vCPUs (Intel Xeon).", "Together these used 27 vCPU-hours."]}}